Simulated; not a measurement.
{"formula": "Sr2MgMoO6", "space_group": "I4/m", "property": "effective masses", "method": {"name": "r²SCAN without spin–orbit coupling or phonons, as the bare bands' conductivity masses, averaged over each edge's carriers at 300 K", "program": "The DFT code and BoltzTraP2 26.3.1", "known_error": "In our tests against HSE06 with spin–orbit coupling, r²SCAN's mean masses were 8% off for the electrons of 12 semiconductors and 13% off for the holes of nine, which were mostly too light."}, "notes": ["A carrier's mass is the harmonic mean over directions.", "The distance to the next band is the least at one k-point, among the states within 0.1 eV of the edge.", "Coordinates of k are in the reciprocal axes of the conventional cell.", "The remaining notes are on the crystal's structure and ground state.", "A measured crystal that otherwise matches it is reported with a distortion to a lower symmetry, which the calculated one lacks.", "The gap in r²SCAN is typically 20 to 30% too narrow, by our tests."], "values": {"electron_mass_mₑ": 1.3, "electron_masses_by_direction_mₑ": {"in the ab plane": 1.6, "along c": 0.92}, "electron_density_of_states_mass_mₑ": 2.8, "effective_density_of_conduction_states_at_300_K_per_cm3": 1.2e+20, "conduction_bottom_at": "zone-boundary point k = (0.5, 0.5, 0)", "distance_to_the_next_conduction_band_eV": 0.56, "hole_mass_mₑ": 2.2, "hole_masses_by_direction_mₑ": {"in the ab plane": 3.2, "along c": 1.4}, "hole_density_of_states_mass_mₑ": 8.2, "effective_density_of_valence_states_at_300_K_per_cm3": 5.9e+20, "valence_top_at": "near k = (0.2, 0.2, 0)", "distance_to_the_next_valence_band_eV": 0.0}, "structure": {"cell": {"a": 5.559, "c": 7.96}, "sites": [["Sr", "4d", 0, 0.5, 0.25], ["Mg", "2a", 0, 0, 0], ["Mo", "2b", 0, 0, 0.5], ["O", "4e", 0, 0, 0.259], ["O", "8h", 0.2238, 0.2946, 0]], "relaxed_in": "r²SCAN", "starting_structure": "a calculated one from the Materials Project"}, "ground_state": {"method": "r²SCAN", "program": "dft", "energy_above_hull_meV_per_atom": 0, "magnetic_order": "none"}, "run_times": {"this_property": ["r²SCAN single point with band energies, 2 runs (10 atoms, 4×4×4 k-mesh): 2 s (bands at 1 k-point) and 9 s (bands at 67 k-points) on 4 vCPUs.", "r²SCAN single point with band energies, 4 runs (10 atoms, 4×4×4 k-mesh): from 5 s (bands at 320 k-points) to 14 s (bands at 260 k-points) on 16 vCPUs, summing to 35 s.", "BoltzTraP2, band interpolation and Boltzmann transport (10 atoms, 9 bands, 582 irreducible k-points): 12 s on 4 vCPUs (AMD EPYC).", "Together these used 11 vCPU-minutes."]}}